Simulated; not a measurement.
{"formula": "ZnTiSb2O6", "space_group": "P1", "property": "elastic stiffness", "method": {"name": "r²SCAN, from the stresses under strains of about 1% with the atoms relaxed, at 0 K", "program": "dft", "known_error": "In our tests of r²SCAN on semiconductors and insulators without moments, the bulk modulus was typically 6% from the measured one (167 crystals), and the shear modulus 4%, mostly too high (57)."}, "notes": ["The constants are the independent ones, in Voigt's notation, with x along a and y in the plane of a and b.", "The first three moduli are a polycrystal's, as Hill's means of Reuss's and Voigt's bounds, and they give the sound speeds and the Debye temperature. The hydrostatic bulk modulus is a single crystal's, in the limit of zero pressure. The minimum conductivity is Cahill's estimate of what vibrations alone would carry in the same solid fully disordered, at high temperature, and isn't the crystal's.", "An elastically stable crystal can still have unstable vibrations.", "The values leave out spin–orbit coupling.", "The remaining notes are on the crystal's structure and ground state.", "The gap in r²SCAN is typically 20 to 30% too narrow, by our tests."], "caution": "Some of these results are doubtful; see the notes after them.", "structure": {"cell": {"a": 5.383, "b": 5.403, "c": 5.868, "alpha": 116.13, "beta": 113.65, "gamma": 91.84}, "sites": [["Zn", "1a", 0, 0, 0], ["Ti", "1a", 0.4858, 0.4484, 0.9703], ["Sb", "1a", 0.3461, 0.7213, 0.5621], ["Sb", "1a", 0.8652, 0.3061, 0.5548], ["O", "1a", 0.1335, 0.2289, 0.8601], ["O", "1a", 0.1585, 0.258, 0.4075], ["O", "1a", 0.178, 0.6877, 0.8367], ["O", "1a", 0.6268, 0.1341, 0.8705], ["O", "1a", 0.6402, 0.6235, 0.3508], ["O", "1a", 0.6665, 0.6425, 0.8399]], "relaxed_in": "r²SCAN", "starting_structure": "a calculated one from the Alexandria database"}, "values": {"bulk_modulus_GPa": 60.0, "shear_modulus_GPa": 28.5, "young_modulus_GPa": 73.8, "poisson_ratio": 0.29, "elastically_stable": true, "elastic_constants_GPa": {"C11": 135, "C12": 19.4, "C13": 51.0, "C22": 155, "C23": 53.5, "C33": 85.6, "C44": 37.9, "C55": 36.9, "C66": 19.1, "C14": 11.9, "C15": -21.4, "C16": 19.7, "C24": 4.0, "C25": -22.0, "C26": -4.4, "C34": 4.5, "C35": -21.8, "C36": -3.6, "C45": 5.3, "C46": -7.5, "C56": -0.6}, "density_g_per_cm3": 5.54, "hydrostatic_bulk_modulus_GPa": 50.6, "bulk_modulus_bounds_GPa": [50.6, 69.3], "shear_modulus_bounds_GPa": [21.4, 35.6], "universal_anisotropy_index": 3.7, "bulk_over_shear_modulus": 2.1, "young_moduli_along_x_y_z_GPa": [65.8, 117, 45.3], "linear_compressibilities_along_x_y_z_per_TPa": [7.71, 4.65, 7.41], "longitudinal_sound_speed_km_per_s": 4.21, "transverse_sound_speed_km_per_s": 2.27, "mean_sound_speed_km_per_s": 2.53, "debye_temperature_K": 316, "minimum_lattice_thermal_conductivity_W_per_m_K": 0.85}, "ground_state": {"method": "r²SCAN", "program": "dft", "energy_above_hull_meV_per_atom": 77, "magnetic_order": "none"}, "notes_on_the_results": {"notes": ["The crystal is so anisotropic that its polycrystal's moduli are only a rough guide."]}, "run_times": {"this_property": ["r²SCAN relaxation in a fixed cell for the elastic constants, 13 runs (10 atoms, 160 k-points): from 22 s to 42 s (both of those: 7 steps) on 16 vCPUs (Intel Xeon), summing to 6.2 min."]}}